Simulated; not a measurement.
{"formula": "Sr2HfPt4Ga3", "space_group": "P-4m2", "property": "electric field gradients and quadrupole couplings", "method": {"name": "r²SCAN", "program": "dft", "known_error": "These runs use's own PAW data, which differ from the ground state's."}, "notes": ["The gradients are for atoms at rest. Vzz is the tensor's principal value of largest size. A coupling is the size of eQVzz/h, for the isotope's tabulated quadrupole moment Q (Stone, IAEA, INDC(NDS)-0833, 2021). A site's number counts its element's sites in the structure's order.", "Spin–orbit coupling is left out, which can move the gradients at and beside Hf and Pt. In our tests it moved some heavy elements' by next to nothing, and Bi's in Bi₂Se₃ by over half."], "caution": "Some of these results are doubtful; see the notes after them.", "structure": {"cell": {"a": 4.299, "c": 11.034}, "sites": [["Sr", "2g", 0, 0.5, 0.2652], ["Hf", "1a", 0, 0, 0], ["Pt", "1c", 0.5, 0.5, 0.5], ["Pt", "1d", 0, 0, 0.5], ["Pt", "2g", 0, 0.5, 0.8571], ["Ga", "1b", 0.5, 0.5, 0], ["Ga", "2g", 0, 0.5, 0.6233]], "relaxed_in": "r²SCAN", "starting_structure": "a calculated one from the Alexandria database"}, "values": {"sites": {"Sr": {"Vzz_1e21_V_per_m2": 2.03, "asymmetry": 0.18, "isotope": "87Sr", "quadrupole_coupling_size_MHz": 15.0, "highest_NQR_line_MHz": 2.49}, "Hf": {"Vzz_1e21_V_per_m2": 9.6, "asymmetry": 0.0, "isotope": "177Hf", "quadrupole_coupling_size_MHz": 783, "highest_NQR_line_MHz": 168}, "Pt1": {"Vzz_1e21_V_per_m2": 14.5, "asymmetry": 0.0, "Vzz_axis": "along c"}, "Pt2": {"Vzz_1e21_V_per_m2": 10.8, "asymmetry": 0.0, "Vzz_axis": "along c"}, "Pt3": {"Vzz_1e21_V_per_m2": 31.7, "asymmetry": 0.26, "Vzz_axis": "at right angles to c"}, "Ga1": {"Vzz_1e21_V_per_m2": 0.25, "asymmetry": 0.0, "isotope": "69Ga", "quadrupole_coupling_size_MHz": 1.05, "highest_NQR_line_MHz": 0.527}, "Ga2": {"Vzz_1e21_V_per_m2": -4.49, "asymmetry": 0.01, "isotope": "69Ga", "quadrupole_coupling_size_MHz": 18.5, "highest_NQR_line_MHz": 9.27}}}, "ground_state": {"method": "r²SCAN", "program": "dft", "energy_above_hull_meV_per_atom": 46, "magnetic_order": "none"}, "notes_on_the_results": {"notes": ["By Löwdin's projections in the DFT code, Pt1's d orbitals hold 9.02 electrons, and dxy + dx²−y² − (dxz + dyz)/2 − dz² is −0.10, with z along the axis of Vzz; Pt2's d orbitals hold 9.02 electrons, and dxy + dx²−y² − (dxz + dyz)/2 − dz² is −0.10, with z along the axis of Vzz; Pt3's d orbitals hold 8.95 electrons, and dxy + dx²−y² − (dxz + dyz)/2 − dz² is +0.04, with z along the axis of Vzz. These counts move charge from anions to cations, so they compare only between sites with like neighbours, and to about 0.03 electron. A positive imbalance makes Vzz more positive, but uneven p orbitals, which aren't counted, often outweigh it.", "The gradient at Pt1, Pt2 and Pt3 is what is left of large parts that cancel.", "At Sr, Hf, Ga1 and Ga2, a coarser mesh of k-points may change the gradient by up to a quarter, or by 0.04 × 10²¹ V/m² where it is small.", "We haven't compared a gradient at Pt1, Pt2 and Pt3 with measurement, so the known error doesn't cover it."]}, "run_times": {"this_property": ["r²SCAN single point with electric field gradients (10 atoms, 1,960 k-points): 2.4 min on 4 vCPUs (Intel Xeon).", "r²SCAN single point with electric field gradients on a coarser k-mesh as a check (10 atoms, 968 k-points): 2.2 min on 4 vCPUs (Intel Xeon).", "r²SCAN single point (10 atoms, 432 k-points): 51 s on 4 vCPUs (AMD EPYC).", "Together these used 22 vCPU-minutes."]}}